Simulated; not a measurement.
{"formula": "Tl2Ba2CaCu2O8", "space_group": "I4/mmm", "property": "relaxed structure and ground state", "method": {"name": "revPBE+D3", "program": "dft", "in_general": "The crystal is relaxed with density functional theory in a plane-wave PAW code, using revPBE+D3, with spin. That is revPBE, a GGA functional, with the D3(BJ) correction for dispersion forces. DFT starts from a learned potential's guess (PET-MAD or PET-OMat) where that lies near the starting structure, and from the starting structure too where the guess goes far. A few collinear magnetic orders are tried wherever a moment survives, and the relaxation keeps the starting symmetry unless such an order lowers it. All this is at 0 K, for perfectly ordered crystals, without zero-point energy, spin–orbit coupling or a Hubbard U."}, "values": {"volume_Å3_per_atom": 14.86, "density_g_per_cm3": 7.29, "formation_energy_eV_per_atom": -1.497, "band_gap_eV": 0.0, "magnetic_order": "none"}, "structure": {"cell": {"a": 3.857, "c": 29.972}, "sites": [["Tl", "4e", 0, 0, 0.2882], ["Ba", "4e", 0, 0, 0.1166], ["Ca", "2a", 0, 0, 0], ["Cu", "4e", 0, 0, 0.4512], ["O", "4e", 0, 0, 0.2187], ["O", "4e", 0, 0, 0.3559], ["O", "8g", 0, 0.5, 0.0517]], "relaxed_in": "revPBE+D3", "starting_structure": "a calculated one from the Materials Project", "before_relaxation": {"space_group": "I4/mmm", "cell": {"a": 3.889, "c": 30.404}, "sites": [["Tl", "4e", 0, 0, 0.2877], ["Ba", "4e", 0, 0, 0.1172], ["Ca", "2a", 0, 0, 0], ["Cu", "4e", 0, 0, 0.4494], ["O", "4e", 0, 0, 0.2193], ["O", "4e", 0, 0, 0.3544], ["O", "8g", 0, 0.5, 0.0521]]}}, "notes_on_the_results": {"notes": ["Relaxed Tl₂Ba₂CaCu₂O₈: space group I4/mmm, 15 atoms in the primitive cell, 14.86 Å³ per atom, 7.29 g/cm³", "Neighbours: Tl has 6 O (1 at 2.03, 1 at 2.08 and 4 at 2.74 Å, the nearest two 180° apart). Ba has 9 O (4 at 2.74, 4 at 2.85 and 1 at 3.06 Å). Ca has 8 O at 2.47 Å [CaO₈ cube]. Cu has 5 O (4 at 1.93 and 1 at 2.86 Å) and 1 Cu at 2.93 Å [CuO₄ square]. O1 has 5 Tl (1 at 2.08 and 4 at 2.74 Å) and 1 Ba at 3.06 Å. O2 has 1 Tl at 2.03 Å, 4 Ba at 2.85 Å and 1 Cu at 2.86 Å. O3 has 2 Cu at 1.93 Å (175° apart), 2 Ca at 2.47 Å and 2 Ba at 2.74 Å. The shortest Ca–Cu distance is 3.09 Å, Ba–Cu 3.40 Å, Ba–Ca 3.49 Å, Tl–Tl 3.56 Å, Ba–Ba 3.86 Å, Ca–Ca 3.86 Å and Tl–Ba 3.95 Å.", "Formation energy: −1.497 eV per atom, from hcp Tl (space group P6_3/mmc), bcc Ba (space group Im-3m), fcc Ca (space group Fm-3m), fcc Cu (space group Fm-3m) and O₂ molecules.", "Magnetism: no moments.", "This is the lowest state found from nine collinear starts. On the structure relaxed from parallel spins, rougher runs with fewer k-points give the states these energies in meV per Cu, by the share of Cu–Cu pairs that are opposed: all at 2.93 Å and all at 3.86 Å (0.2 μB on Cu), −3.1; no moments, 0. With each relaxed and with the full k-points, none of them keeps its moments.", "Band gap (revPBE+D3): none, so it is a metal. The density of states at the Fermi level, averaged over about 0.1 eV, is 0.16 per eV per atom."]}, "run_times": {"this_calculation": ["revPBE+D3 single point, 10 runs: from 9 s (15 atoms, 81 k-points, light settings) to 61 s (30 atoms, 64 k-points, spin-polarised, light settings) on 4 vCPUs (Intel Xeon), summing to 3.8 min.", "revPBE+D3 single point, 6 runs (30 atoms, spin-polarised): from 8 s (64 k-points, light settings) to 27 s (200 k-points) on 16 vCPUs (AMD EPYC), summing to 87 s.", "revPBE+D3 relaxation, 2 runs (15 atoms, 200 k-points, spin-polarised, 6 steps): 12 to 18 s each on 16 vCPUs (AMD EPYC).", "revPBE+D3 single point with band energies (15 atoms, 200 k-points, bands at 119 k-points): 36 s on 16 vCPUs (AMD EPYC).", "s-dftd3, D3 dispersion energies at several volumes (15 atoms): 2 s on 4 vCPUs (AMD EPYC).", "Together these used 56 vCPU-minutes."]}}